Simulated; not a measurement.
{"formula": "CrPd14Ga", "space_group": "P4/mmm", "property": "Bader charges", "method": {"name": "r²SCAN, with Bader's analysis of the density", "program": "our DFT code", "known_error": "In our tests on over 100 crystals, our DFT code's and VASP's mean charges of an element differed by 0.01 e in the median, and by about 0.3 e at most, in perchlorates, where our DFT code's match a calculation with all the electrons."}, "notes": ["Sites are numbered by element in the order of the structure's list, and are given only where an element's atoms differ by 0.05 e or more.", "A Bader charge is not an oxidation state: in a salt it's usually smaller, and in an alloy it also counts how the atoms share the space.", "Our own script averages the atoms' charges, and gives any maximum of the density on a bond between two like atoms of a non-metal or metalloid to those atoms.", "Electrons between the atoms, as in an electride, count as an atom's unless the density has a maximum there.", "The remaining notes are on the crystal's structure and ground state.", "r²SCAN puts the magnetic metals Cr, Fe and Co too low in energy beside many of their compounds, so one that has been made can seem unstable, most of all where that element is among its competing phases.", "r²SCAN can give a metal moments that are too large, or that the real one lacks, and can choose the wrong order."], "values": {"mean_charges_e": {"Cr": 1.05, "Pd": -0.13, "Ga": 0.74}, "charges_of_unlike_sites_e": {"Pd1": -0.02, "Pd2": -0.03, "Pd3": -0.04, "Pd4": -0.22, "Pd5": -0.15}, "mean_basin_volumes_Å3": {"Cr": 10.4, "Pd": 15.3, "Ga": 11.6}}, "structure": {"cell": {"a": 5.525, "c": 7.752}, "sites": [["Cr", "1a", 0, 0, 0], ["Pd", "1b", 0, 0, 0.5], ["Pd", "1d", 0.5, 0.5, 0.5], ["Pd", "2e", 0, 0.5, 0.5], ["Pd", "2f", 0, 0.5, 0], ["Pd", "8r", 0.2504, 0.2504, 0.2439], ["Ga", "1c", 0.5, 0.5, 0]], "relaxed_in": "r²SCAN", "starting_structure": "a calculated one from the Alexandria database"}, "ground_state": {"method": "r²SCAN", "program": "our DFT code", "energy_above_hull_meV_per_atom": 16, "magnetic_order": "ferromagnetic"}, "run_times": {"this_property": ["Our DFT code, r²SCAN single point with Bader charges (16 atoms, 1,536 k-points, spin-polarised): 95 s on 16 vCPUs (AMD EPYC)."]}}